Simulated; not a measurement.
{"formula": "FeP4", "space_group": "P2_1/c", "property": "surface energy and band edges", "of": {"face": "(0 0 1)", "termination": "half a plane of P, with P at 0.38 Å, 2 P at 0.75 Å and Fe at 0.90 Å beneath it as cut"}, "method": {"name": "r²SCAN on a slab, with HSE06 for the band edges that are marked so", "program": "dft", "known_error": "In our tests on ten faces, ionisation energies were on average 0.4 eV off in HSE06 and 0.8 in r²SCAN, and up to 1.1 and 1.7 too low (MgO), and seven faces' affinities 0.3 and 0.4 eV off on average, and up to 0.9 and 1.2; the surface energy is untested."}, "notes": ["The slab has no spin, so any moment that Fe would take up at the face is left out.", "The band edges are the crystal's own, and leave out the face's states in the gap.", "The cut leaves half of one plane on each side, and a face that ends in a whole plane can have very different values.", "The cut breaks 9.5 Fe–P (2.22 to 2.31 Å) and 9.5 P–P (2.22 to 2.25 Å) bonds per nm², for the two new faces together.", "The slab is bare and stoichiometric. A learned potential (PET-OMat) chose its cut and starting positions, from which r²SCAN relaxed it, with its middle held. A reconstruction may have been missed.", "The remaining notes are on the crystal's structure and ground state.", "A real form can lie above another if it is made at high pressure or temperature. DFT can also misrank two forms, as r²SCAN puts rutile above anatase, and hcp Co above bcc.", "r²SCAN puts the magnetic metals Cr, Fe and Co too low in energy beside many of their compounds, so one that has been made can seem unstable, most of all where that element is among its competing phases.", "The gap in r²SCAN is typically 20 to 30% too narrow, by our tests."], "caution": "Some of these results are doubtful; see the notes after them.", "structure": {"cell": {"a": 4.615, "b": 13.641, "c": 6.997, "beta": 101.57}, "sites": [["Fe", "2a", 0, 0, 0], ["Fe", "4e", 0.1426, 0.1695, 0.3812], ["P", "4e", 0.0725, 0.7249, 0.8644], ["P", "4e", 0.1961, 0.5535, 0.2506], ["P", "4e", 0.2636, 0.6129, 0.6953], ["P", "4e", 0.3455, 0.1072, 0.1465], ["P", "4e", 0.3686, 0.056, 0.5706], ["P", "4e", 0.4927, 0.2195, 0.9686]], "relaxed_in": "r²SCAN", "starting_structure": "a calculated one from the Materials Project", "slab": {"atoms": 90, "thickness_A": 20.6, "surface_cell": {"a": 4.62, "b": 13.64, "gamma": 90.0}}}, "values": {"surface_energy_J_per_m2": 1.7, "ionisation_energy_eV": 5.52, "electron_affinity_eV": 4.29, "ionisation_energy_hse06_eV": 5.89, "electron_affinity_hse06_eV": 3.85, "gap_at_face_eV": 0.22, "filled_surface_states_above_valence_top_eV": 0.18, "empty_surface_states_below_conduction_bottom_eV": 0.83, "tensile_surface_stress_averaged_over_directions_N_per_m": 1.7, "outer_atoms_move_out_from_slab_middle_A": {"P": -0.25}}, "ground_state": {"method": "r²SCAN", "program": "dft", "energy_above_hull_meV_per_atom": 6, "magnetic_order": "none"}, "notes_on_the_results": {"notes": ["Relaxing forms new P–P bonds of 2.25 Å in place of severed ones.", "The band edges in HSE06 rest on its gap for the crystal, of 2.04 eV. If this gap lies between the filled and the empty d levels of Fe, HSE06 may overstate it, since in pyrite it sets such levels over 1 eV farther apart than GW does (Zhang and Jiang, 2021, Front. Chem. 9, 747972).", "Another cut of this face gives 1.7 J/m², as the mean of its two sides.", "The remaining notes are on the crystal's structure and ground state.", "The crystal lies 6 meV per atom above another structure of this formula, a measured one (COD 1539808) in space group C2/c."]}, "run_times": {"this_property": ["The learned potential PET-OMat, first guess at the structure, which DFT may not use (30 atoms): 13 s on 4 vCPUs (AMD EPYC).", "The learned potential PET-OMat, screening and relaxations of candidate slabs, 3 runs (at most 128 atoms): from 2.3 min (1 face) to 11 min (13 faces) on 16 vCPUs (AMD EPYC), summing to 16 min.", "r²SCAN relaxation in a fixed cell, 12 runs (cell with vacuum): from 21 s (30 atoms, 12 k-points, 8 steps) to 5.8 min (180 atoms, 12 k-points, 8 steps) on 16 vCPUs (AMD EPYC), summing to 21 min.", "r²SCAN single point, 21 runs: from 12 s (30 atoms, 105 k-points) to 5.1 min (180 atoms, 24 k-points, cell with vacuum) on 16 vCPUs (AMD EPYC), summing to 28 min.", "r²SCAN single point, 2 runs (30 atoms): 26 s (40 k-points) and 30 s (12 k-points, cell with vacuum) on 4 vCPUs (AMD EPYC).", "r²SCAN single point with band energies, 5 runs (cell with vacuum): from 1.8 min (60 atoms, 35 k-points, bands at 29 k-points) to 7.0 min (180 atoms, 24 k-points, bands at 14 k-points) on 16 vCPUs (AMD EPYC), summing to 19 min.", "r²SCAN single point with band energies, 2 runs (30 atoms, bands at 1 k-point): 16 s (24 k-points) and 27 s (36 k-points) on 4 vCPUs (AMD EPYC).", "HSE06 single point with band energies (30 atoms, 36 k-points, bands at 7 k-points): 47 s on 32 vCPUs (AMD EPYC).", "HSE06 single point (120 atoms, 6 k-points, cell with vacuum): 13 min on 32 vCPUs (Intel Xeon).", "HSE06 single point, 4 runs (cell with vacuum): from 65 s (30 atoms, 12 k-points) to 4.2 min (60 atoms, 10 k-points) on 16 vCPUs (AMD EPYC), summing to 11 min.", "Together these used 32 vCPU-hours.", "These runs were for 5 cuts of its faces together."]}}